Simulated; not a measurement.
{"formula": "AgAl3", "space_group": "P-1", "property": "electric field gradients and quadrupole couplings", "method": {"name": "r²SCAN", "program": "dft", "known_error": "In our tests on 74 crystals, 83 quadrupole couplings of various elements lay typically 10% from the measured ones, and within 25% four times in five, though small ones can be far off."}, "notes": ["The gradients are for atoms at rest. Vzz is the tensor's principal value of largest size. A coupling is the size of eQVzz/h, for the isotope's tabulated quadrupole moment Q (Stone, IAEA, INDC(NDS)-0833, 2021). A site's number counts its element's sites in the structure's order."], "caution": "Some of these results are doubtful; see the notes after them.", "values": {"sites": {"Ag": {"Vzz_1e21_V_per_m2": -1.23, "asymmetry": 0.68}, "Al1": {"Vzz_1e21_V_per_m2": -0.93, "asymmetry": 0.37, "Vzz_axis": "at 38° to its shortest bond (to Al)", "isotope": "27Al", "quadrupole_coupling_size_MHz": 3.28, "highest_NQR_line_MHz": 0.959}, "Al2": {"Vzz_1e21_V_per_m2": 0.46, "asymmetry": 0.86, "Vzz_axis": "along its bonds to Ag and Al", "isotope": "27Al", "quadrupole_coupling_size_MHz": 1.64, "highest_NQR_line_MHz": 0.445}, "Al3": {"Vzz_1e21_V_per_m2": -0.12, "asymmetry": 0.51, "Vzz_axis": "at 17° to its shortest bond (to Al)", "isotope": "27Al", "quadrupole_coupling_size_MHz": 0.44, "highest_NQR_line_MHz": 0.126}}}, "structure": {"cell": {"a": 4.837, "b": 4.974, "c": 6.436, "alpha": 104.67, "beta": 104.41, "gamma": 109.92}, "sites": [["Ag", "2i", 0.0673, 0.3169, 0.135], ["Al", "2i", 0.1895, 0.9393, 0.3789], ["Al", "2i", 0.314, 0.564, 0.6283], ["Al", "2i", 0.4368, 0.1867, 0.8731]], "relaxed_in": "r²SCAN", "starting_structure": "a calculated one from the Alexandria database"}, "ground_state": {"method": "r²SCAN", "program": "dft", "energy_above_hull_meV_per_atom": 51, "magnetic_order": "none"}, "notes_on_the_results": {"notes": ["At Al3, a coarser mesh of k-points changes the gradient by 10%.", "By Löwdin's projections, Al1's p orbital along the axis of Vzz holds 0.70 electrons, and the two across it 0.73 each on average; Al2's p orbital along the axis of Vzz holds 0.75 electrons, and the two across it 0.73 each on average; Al3's p orbital along the axis of Vzz holds 0.79 electrons, and the two across it 0.74 each on average. These counts move charge from anions to cations, so they compare only between sites with like neighbours, and to about 0.03 electron. In our tests an imbalance of under 0.2 electron followed the gradient poorly.", "At Ag, a coarser mesh of k-points may change the gradient by up to a quarter, or by 0.04 × 10²¹ V/m² where it is small.", "Where the asymmetry is near 1, Vzz's sign and axis say little.", "The remaining notes are on the crystal's structure and ground state.", "The crystal's structure is within 0.1 Å of space group C2/c.", "Another structure of this formula, one from Alexandria in space group Pmmn, lies 45 meV per atom below the crystal."]}, "run_times": {"this_property": ["r²SCAN single point with electric field gradients, 2 runs (8 atoms): 23 s (1,521 k-points) and 43 s (3,468 k-points) on 16 vCPUs (Intel Xeon).", "r²SCAN single point (8 atoms, 700 k-points): 16 s on 16 vCPUs (Intel Xeon).", "Together these used 22 vCPU-minutes."]}}